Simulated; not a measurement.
{"formula": "ZrCoP", "space_group": "Pnma", "property": "a calculation that gave no result", "of": {"calculation": "a search for hops in a learned potential", "settings": {"ion": "Co", "by": "vacancy"}}, "method": {"name": "a search for hops in a learned potential, for the crystal as relaxed in r²SCAN", "program": "UPET 0.3.1, and the DFT code"}, "structure": {"cell": {"a": 6.317, "b": 3.685, "c": 7.109}, "sites": [["Zr", "4c", 0.0174, 0.25, 0.1843], ["Co", "4c", 0.137, 0.25, 0.5605], ["P", "4c", 0.276, 0.25, 0.8889]], "relaxed_in": "r²SCAN", "starting_structure": "a calculated one from the Materials Project"}, "ground_state": {"method": "r²SCAN", "program": "dft", "energy_above_hull_meV_per_atom": 0, "magnetic_order": "none"}, "notes_on_the_results": {"notes": ["No barrier is given for Co by vacancies, since the lowest path that was found between Co's own sites needs a hop of 2.67 Å, while P's lie 2.28 Å from them, so that a cycle of jumps through those, which isn't tried, may be lower. So DFT had no sound path to calculate. The search ran in the learned potential PET-MAD, in a supercell of 48 atoms that repeats every 9.5 Å, with the crystal's lattice held. The vacancy and its saddles were then relaxed again in a cell of 288 atoms (16.3 Å), whose energies are given. Energies are counted from the vacancy's lowest form. The lowest hops are one of 2.67 Å, with its saddle at 2.44 eV; one of 4.15 Å in the ac plane, at 4.36 eV; one of 3.68 Å along b, at 4.78 eV. Of 7 candidate hops, 3 were followed to a saddle. The search dropped 3 of the 7 beforehand, for lying over about 5 eV halfway or for sliding to another resting place. As the potential relaxes them, without DFT, the hops that it followed to a saddle cross the crystal along b at 2.44 eV, which fails a check and may be far off. That figure doesn't count as a value. Every barrier, place, length and energy here, but the perfect crystal's, comes from structures that the learned potential relaxed and DFT didn't. Within one search, any second potential only recalculates the energies, with no atom moved, and its figures aren't given here."]}, "run_times": {"this_calculation": ["The learned potential PET-MAD, relaxations and nudged elastic bands for a vacancy's hops, then single points of the smaller cell in PET-OMat (47 atoms, at least 3 paths, minima and saddles relaxed again with 287 atoms): 5.8 min on 16 vCPUs (Intel Xeon)."]}}